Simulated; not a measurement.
{"formula": "BaRh2O6", "space_group": "P-31m", "property": "orbital make-up of the electronic states", "method": {"name": "r²SCAN, with Löwdin's projections of the states", "program": "our DFT code", "known_error": "In our tests on 61 crystals, our DFT code and VASP agreed within 0.05 eV on a centre and 1 point on a share nine times in ten, but another choice of orbitals often changes a share by 10 to 60% of itself, and typically moves a centre by 0.1 eV, or by 0.3 for an early metal's d and 0.7 for a metal's p."}, "notes": ["Our DFT code projects the states on free atoms' orbitals, made orthogonal by Löwdin's method, and our own script averages over energy, so counts and shares are approximate.", "A shell's centre is the mean energy of the middle 80% of its filled states, over all its element's atoms, and its marks are the means around their 10% and 90% points. Its count includes its share of the bonds, so a formally empty shell has one too.", "What a shell has below the lowest energy that is counted, as in the 2s bands of N, O and F, is left out, so its count can be short.", "Energies are from the Fermi level, and states are counted down to −12 eV, or −17 for Ba 5p. A shell may have gaps between its marks, so its centre is a mean and needn't be a level. Weight in a distant band can pull a mark far out, and the centre too.", "Densities of states are of both spins, and are converged to about 5%, except beside narrow peaks and in dips. Those at the Fermi level are averaged over about 0.1 eV, so beside a steep edge they take in its tail.", "The rest of the states lies in shells that aren't named, such as most elements' outer s, or in no orbital, as between the atoms. Most metals' empty p shells aren't projected on, so their neighbours' counts and shares take in part of that weight.", "The empty d shell of Ba is projected on for the shares, and not for the counts.", "The d shell of Ba is wide enough to take in part of the neighbours' states, so its weight at the Fermi level can be too high.", "These states are calculated without spin–orbit coupling, which would split Ba 5p.", "The remaining notes are on the crystal's structure and ground state.", "Without a U, r²SCAN can turn an insulating oxide or halide with moments into a metal.", "r²SCAN can give a metal moments that are too large, or that the real one lacks, and can choose the wrong order."], "caution": "The crystal's structure or ground state is in some doubt; see the notes after the results.", "structure": {"cell": {"a": 5.231, "c": 5.592}, "sites": [["Ba", "1a", 0, 0, 0], ["Rh", "2d", "1/3", "2/3", 0.5], ["O", "6k", 0.3961, 0, 0.3056]], "relaxed_in": "r²SCAN", "starting_structure": "a calculated one from the Alexandria database"}, "values": {"filled_shells": {"Ba 5p": {"electrons_per_atom": 5.9, "centre_eV": -11.28, "lower_mark_eV": -11.3, "upper_mark_eV": -10.3}, "Rh 4d": {"electrons_per_atom": 6.7, "centre_eV": -4.19, "lower_mark_eV": -6.7, "upper_mark_eV": -0.6}, "O 2p": {"electrons_per_atom": 4.8, "centre_eV": -3.5, "lower_mark_eV": -6.4, "upper_mark_eV": -1.1}}, "states_at_the_fermi_level_per_eV_per_atom": 0.14, "mean_states_per_eV_per_atom_in_ranges_from_the_fermi_level": {"−1.5 to 0 eV": 0.55, "−0.3 to 0 eV": 0.68, "0 to 0.3 eV": 0.18, "0 to 1.5 eV": 0.3}, "shares_at_the_fermi_level_percent": {"O 2p": 50, "Rh 4d": 46, "Ba 5d": 1, "the rest": 3}, "states_at_the_fermi_level_per_eV_per_atom_of_its_element": {"Ba 5d": 0.013, "Rh 4d": 0.3, "O 2p": 0.11}}, "ground_state": {"method": "r²SCAN", "program": "our DFT code", "energy_above_hull_meV_per_atom": 38, "magnetic_order": "antiferromagnetic"}, "notes_on_the_results": {"notes": ["Within 1.5 eV of the Fermi level the density of states, per eV and atom and averaged over about 0.1 eV, is highest (1.01) at +0.40 eV. It stays above half of that from +0.28 to +0.72 eV. Within 1.5 eV of the Fermi level it is lowest (0.000) at the upper end of that range.", "The remaining notes are on the crystal's structure and ground state.", "Against the structure on which the magnetic orders were first compared, the lowest one's relaxation shifts atoms by up to 0.07 Å.", "The ground state leaves out spin–orbit coupling, which is strong on Rh, and can change or remove the moments, and with them the order and any gap."]}, "run_times": {"this_property": ["Our DFT code, r²SCAN single point with density of states, 2 runs (18 atoms, 256 k-points, 1,350-point k-mesh for the density of states, spin-polarised): 34 to 35 s each on 16 vCPUs (AMD EPYC).", "Of these, the runs added for the analysis of the shells (methods run: r²SCAN) used 9.1 vCPU-minutes.", "Of these, the runs added for the analysis of the Fermi level (methods run: r²SCAN) used 9.3 vCPU-minutes.", "A calculation may also rest on runs that weren't added for it."]}}